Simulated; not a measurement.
{"formula": "C6H18N2O6P2", "space_group": "P2_1/c", "property": "Bader charges", "method": {"name": "r²SCAN+rVV10, with Bader's analysis of the density", "program": "our DFT code", "known_error": "In our tests on over 100 crystals, our DFT code's and VASP's mean charges of an element differed by 0.01 e in the median, and by about 0.3 e at most, in perchlorates, where our DFT code's match a calculation with all the electrons."}, "notes": ["Sites are numbered by element in the order of the structure's list, and are given only where an element's atoms differ by 0.05 e or more.", "A Bader charge is not an oxidation state: in a salt it's usually smaller, and in an alloy it also counts how the atoms share the space.", "Our own script averages the atoms' charges, and gives any maximum of the density on a bond between two like atoms of a non-metal or metalloid to those atoms.", "The remaining notes are on the crystal's structure and ground state.", "In a crystal of molecules, the gap in r²SCAN+rVV10 was typically 35 to 45% narrower than by G₀W₀ in our tests."], "values": {"mean_charges_e": {"C": 0.06, "H": 0.2, "P": 3.68, "O": -1.52, "N": -1.1}, "charges_of_unlike_sites_e": {"C1": 0.26, "C2": -0.36, "C3": 0.27, "H1": 0.07, "H2": 0.55, "H3": 0.08, "H4": 0.09, "H5": 0.12, "H6": 0.06, "H7": 0.11, "H8": 0.07, "H9": 0.67, "O1": -1.55, "O2": -1.53, "O3": -1.49}, "mean_basin_volumes_Å3": {"C": 8.7, "H": 5.0, "P": 3.3, "O": 17.8, "N": 8.8}}, "structure": {"cell": {"a": 6.909, "b": 10.386, "c": 8.485, "beta": 115.41}, "sites": [["C", "4e", 0.0694, 0.051, 0.0624], ["C", "4e", 0.1556, 0.5581, 0.2697], ["C", "4e", 0.2258, 0.1224, 0.3659], ["H", "4e", 0.0156, 0.148, 0.0134], ["H", "4e", 0.1085, 0.558, 0.7801], ["H", "4e", 0.1317, 0.5761, 0.1357], ["H", "4e", 0.1906, 0.2222, 0.3252], ["H", "4e", 0.2367, 0.04, 0.0877], ["H", "4e", 0.2215, 0.1081, 0.4914], ["H", "4e", 0.2502, 0.0299, 0.8158], ["H", "4e", 0.382, 0.0957, 0.374], ["H", "4e", 0.4532, 0.7293, 0.7331], ["P", "4e", 0.3123, 0.6919, 0.4058], ["O", "4e", 0.1684, 0.6922, 0.8735], ["O", "4e", 0.418, 0.6435, 0.5914], ["O", "4e", 0.4902, 0.7101, 0.3402], ["N", "4e", 0.0619, 0.0378, 0.2348]], "relaxed_in": "r²SCAN+rVV10", "starting_structure": "a measured one from the Crystallography Open Database"}, "ground_state": {"method": "r²SCAN+rVV10", "program": "our DFT code", "energy_above_hull_meV_per_atom": 126, "magnetic_order": "none"}, "notes_on_the_results": {"notes": ["The remaining notes are on the crystal's structure and ground state.", "Another structure of this formula, a measured one (COD 2103560) in space group P2_1/c too, made of separate C₂H₆P₂O₆ and C₄H₁₂N₂ groups, lies 37 meV per atom below the crystal."]}, "run_times": {"this_property": ["Our DFT code, r²SCAN+rVV10 single point with Bader charges (68 atoms, 72 k-points): 47 s on 16 vCPUs (Intel Xeon)."]}}